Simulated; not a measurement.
{"property": "adsorption energy", "adsorbate": "SiMeCl3", "adsorbate_name": "trichloro(methyl)silane", "adsorbate_formula": "CH3Cl3Si", "surface": "bare monoclinic HfO₂(-111)", "series": ["Adsorption of the methylchlorosilanes on bare monoclinic HfO₂(-111), changing the number of Cl", "Adsorption of SiMeCl3 on bare oxides, changing the oxide", "Adsorption of SiMeCl3 on monoclinic HfO₂(-111), changing how the surface is ended"], "definition": "The energy of the slab with one adsorbate, less those of the relaxed clean slab and the free adsorbate, so that a negative one means binding. It has no zero-point, thermal or spin–orbit term.", "method": "Plane-wave PAW DFT, with a dipole correction and Gaussian smearing of 0.01 eV, extrapolated to none. r²SCAN+rVV10 relaxed the slabs at a cutoff of 570 eV with the Γ point. rev-vdW-DF2, RPBE-D3, HSE06-D3 and ωB97M-V are self-consistent single points on those structures, at 510 eV (570 for ωB97M-V). D3 is the dftd3 library's, with zero damping for RPBE and Becke–Johnson damping for HSE06. The free adsorbate is in a box, at Γ. The DFT code's cutoffs are the middle of a smooth edge, and its single points have its search for lower electronic states. The slab's runs have no spin, and that with the adsorbate was tested for a magnetic state.", "slab": "The slab was cut from the bulk crystal, with 3 trilayers, of which the lowest is held. Its back is bare and relaxed. Its cell has 72 O and 36 Hf, and one adsorbate on one side, which is 0.76 per nm².", "search": "The learned potential PET-MAD with D3 and another learned potential proposed poses from 240 starts and 48 further moves. DFT took a few steps in 16 trials, and went on to relax 4. The search was for the whole molecule, and didn't look for its reactions, whose products may lie much lower. Starts were put in contact, so a barrier may lie between the gas and a structure here.", "known_errors": "Against 25 measured energies of small molecules on bare MgO, TiO₂ and ZnO, r²SCAN+rVV10 passed our check. It missed them by 0.12 eV on average (20% of their mean), always binding too strongly, and changes between like cases by 0.08 eV (23%). The other methods' errors in the energies were 9% in rev-vdW-DF2, 17% in RPBE-D3, 24% in HSE06-D3 and 19% in ωB97M-V. None of those adsorbates had Cl or Si, so this case counts as unchecked. In 76 adsorptions of molecules on silicon and, less often, its oxide and nitride, mostly weak ones, the mean differences from our values corrected to CCSD(T) were 8% (0.05 eV) for r²SCAN+rVV10, 10% for rev-vdW-DF2, 12% for ωB97M-V, 15% for RPBE-D3 and 17% for HSE06-D3. In 70 random cases, two searches that were at least as thorough as this one differed by over 0.05 eV in five (by up to 1.2 eV, or about 50%), and in a sixth only one of them found a minimum with the molecule whole. So a lower structure is missed in a few per cent or more. In 25 cases, 1.3 to 2 times the area moved the energy by 0.02 eV on average (1%), and 0.19 at most. In 27 cases on nine crystalline faces, a slab half as thick again moved it by 0.01 eV on average (1%) and 0.08 at most, but on rutile TiO₂(110) the thickness moved it by up to 0.3 eV (12%).", "adsorption_energy_eV": {"r²SCAN+rVV10": -1.56, "rev-vdW-DF2": -1.23, "RPBE-D3": -0.97, "HSE06-D3": -1.79, "ωB97M-V": -1.67}, "agreement": "The 5 functionals agree on the sign. They span 0.82 eV, or 53% of r²SCAN+rVV10's value.", "lower_product_from_another_start": {"about": "So in r²SCAN+rVV10 the whole adsorbate is at best metastable. The barrier to this wasn't calculated and may be high, and other products may lie lower.", "binding": "It is split into CH3Cl2Si (bonded to the surface's Hf and O) and Cl (bonded to the surface's Hf). Within the adsorbate 1 Si–Cl bond opened.", "energy_from_the_same_zero_eV": {"r²SCAN+rVV10": -3.0, "rev-vdW-DF2": -2.54, "RPBE-D3": -2.18, "HSE06-D3": -3.16, "ωB97M-V": -3.19}}, "log10_of_the_desorption_rate_per_s": {"about": "Only an estimate, which takes the binding energy for the barrier. Its prefactor of 1e16 per second is assumed, and could be off by two or three powers of ten. Each 0.1 eV of error in the energy is about another, and r²SCAN+rVV10 mostly binds too strongly, so the true rate is probably higher, and may lie outside the range. A reaction may come first.", "150 °C": {"r²SCAN+rVV10": -3, "range_over_the_functionals": [-5, 4]}, "300 °C": {"r²SCAN+rVV10": 2, "range_over_the_functionals": [0, 7]}}, "in_r²SCAN+rVV10": {"geometry": {"about": "A bond here is a distance within 0.4 Å of the sum of two covalent radii, or 0.3 Å with H.", "binding": "2 of its Cl are each bonded to 1 Hf of the surface; its Si is bonded to 1 O of the surface.", "bonds_to_the_surface": {"adsorbate Cl (which had bonds to 1 Si) to surface Hf (which had bonds to 6 O)": {"ang": [2.64, 2.73], "bond_index_ICOBI": [0.42, 0.36]}, "adsorbate Si (which had bonds to 1 C and 3 Cl) to surface O (which had bonds to 2 Hf)": {"ang": [1.71], "bond_index_ICOBI": [0.63]}}, "height_of_its_lowest_Cl_over_the_outermost_O_ang": 1.21, "its_most_changed_bonds_free_and_adsorbed_ang": {"Si–Cl": [[2.04, 2.245], [2.04, 2.217], [2.039, 2.17]], "Si–C": [[1.838, 1.866]], "C–H": [[1.091, 1.093], [1.091, 1.09], [1.091, 1.091]]}, "largest_move_in_the_slab_but_for_H_ang": {"O": 0.23}, "shortest_distance_to_its_periodic_images_ang": 8.33}, "parts_of_the_energy_eV": {"straining_the_slab": 1.04, "straining_the_adsorbate": 2.26, "joining_the_two_in_those_shapes": -4.86}, "rVV10's_term_within_the_whole_eV": -0.52, "bader_charges_e": {"net_on_the_adsorbate's_atoms": 0.08, "at_its_closest_bonds_before_and_after": {"adsorbate Si (which had bonds to 1 C and 3 Cl)": [2.99, 3.0], "surface O (which had bonds to 2 Hf)": [-1.25, -1.51], "adsorbate Cl (which had bonds to 1 Si)": [-0.78, -0.73], "surface Hf (which had bonds to 6 O)": [2.69, 2.72]}}, "dipole_of_the_free_adsorbate_debye": 1.95, "shift_of_the_vacuum_level_on_adsorption_eV": 0.76, "structure": {"about": "In Å, from the slab's nearest atom, with z along the outward normal.", "cell_ang": [[11.87, 0.0, 0.0], [-4.945, 11.033, 0.0], [0.0, 0.0, 30.0]], "adsorbate": ["Si 0.20 0.29 1.67", "C 0.87 -1.39 2.14", "H 1.90 -1.28 2.46", "H 0.81 -2.11 1.33", "H 0.32 -1.76 3.01", "Cl 0.30 1.01 3.72", "Cl -1.95 0.83 1.68", "Cl 1.51 2.04 1.16"], "nearest_atoms_of_the_slab": ["O 0.00 0.00 0.00", "Hf -1.75 0.84 -0.95", "O -0.21 -2.54 -1.12", "Hf 1.54 2.97 -1.41", "O 3.56 2.59 -0.77", "O 2.82 -1.00 -0.52", "O -2.82 2.72 -0.56", "O -0.45 2.42 -1.21", "Hf 1.02 -0.95 -1.59", "O -2.84 -1.12 -0.65", "O 1.97 0.99 -2.00", "Hf 0.89 -4.34 -1.50", "O 0.42 4.75 -1.10", "Hf 4.03 0.55 -1.23", "O 2.75 -4.73 -0.62", "O 2.09 -2.76 -2.23"]}}, "orbital_levels_from_the_vacuum_eV": {"about": "A thin slab's edges differ from a thick crystal's, and may be those of either face. An empty level within 1.2 eV of the vacuum is left out.", "r²SCAN+rVV10": {"clean_slab_over_the_whole_zone": {"highest_filled": -6.84, "lowest_empty": -2.36}, "free_adsorbate": {"highest_filled": -8.11}, "clean_slab_on_the_mesh": {"highest_filled": -6.86, "lowest_empty": -2.3}, "with_the_adsorbate_on_the_mesh": {"highest_filled": -7.43, "lowest_empty": -3.07, "shares_of_those_on_the_adsorbate": [0.91, 0.01]}}, "HSE06": {"clean_slab_over_the_whole_zone": {"highest_filled": -7.52, "lowest_empty": -1.91}, "free_adsorbate": {"highest_filled": -8.78}, "with_the_adsorbate_on_the_mesh": {"highest_filled": -8.07, "lowest_empty": -2.64, "shares_of_those_on_the_adsorbate": [0.91, 0.01]}}}, "runs_below": "They are those on the slab with its adsorbate, and any that ran out of memory. The references' had like inputs, and are left out with their warnings. The first steps were stopped after six on purpose, which the DFT code can call a failure.", "run_times": ["relaxations with a learned potential, and not DFT (116 atoms): 41 s on one shared H100.", "search for poses with the learned potential PET-MAD-S 1.6.0 and D3 (116 atoms): 1,596 s on 16 vCPUs (AMD EPYC).", "r²SCAN+rVV10 first steps from several poses in the DFT code, 5 runs (116 atoms): 484 to 1,539 s each on 8 vCPUs (Intel Xeon).", "r²SCAN+rVV10 relaxation, 4 runs (116 atoms): 120 to 524 s each on 8 vCPUs (AMD EPYC, Intel Xeon).", "run in the DFT code that needed more memory, 4 runs: 215 to 2,261 s each on 8 vCPUs (AMD EPYC, Intel Xeon).", "r²SCAN+rVV10 single point, 2 runs (116 atoms): 425 to 498 s each on 16 vCPUs (Intel Xeon).", "rev-vdW-DF2 and RPBE single points, 2 runs (116 atoms): 68 to 93 s each on 8 vCPUs (AMD EPYC, Intel Xeon).", "HSE06 single point, 2 runs (116 atoms): 1,151 to 2,257 s each on 8 vCPUs (Intel Xeon).", "ωB97M-V single point, 2 runs (116 atoms): 1,964 to 2,350 s each on 16 vCPUs (AMD EPYC, Intel Xeon)."]}